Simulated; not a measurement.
{"formula": "SrHfN2", "space_group": "R-3m", "property": "point defect", "of": {"defect": "Nb on Hf's site"}, "method": {"name": "r²SCAN supercell at one k-point, searched from several starting structures in PBEsol, relaxed in VASP, given its energies by single points in our DFT code, corrected for its size, and set against HSE06's band edges", "program": "VASP 6.6.1 for the supercells' structures, with our DFT code for their energies, our DFT code for the band edges and the permittivity, and pydefect 0.10.1 for the correction", "known_error": "Twenty donors' levels were 0.15 eV from measured ones on average, but the seven deeper than 0.1 eV were 0.4 off and the worst 1.4; formation energies were 0.5 eV off for Schottky and Frenkel pairs, nearly all in halides, and a like calculation of neutral oxygen vacancies was 0.8 eV off. All those tests but the oxygen vacancies' had VASP's energies for the supercells, and not our DFT code's. The cells weren't relaxed again in our DFT code, which would usually change the energies only slightly."}, "notes": ["Charges from +1 to −1 were calculated, in a supercell of 64 atoms whose images lie 9.7 Å apart. There, at one mean-value k-point, away from Γ, VASP relaxed nine defect structures with PBEsol, and then, with r²SCAN, the best at each charge that the defect held. A relaxation stops, often at its first step in the second functional, once it is predicted to gain under 4 meV more in the first or 8 meV in the second, and that gain is counted. One that runs out of steps may have up to 50 meV left. The size correction (after Kumagai and Oba) uses a static permittivity of 39 to 143 by axis.", "Only the nearest neighbours are listed, so longer bonds may be left out.", "The remaining notes are on the crystal's structure and ground state.", "A real form can lie above another if it is made at high pressure or temperature. DFT can also misrank two forms, as r²SCAN puts rutile above anatase, and hcp Co above bcc."], "caution": "Some of these results are doubtful; see the notes after them.", "values": {"host_band_gap_eV": 1.19, "stable_charges": [1, 0], "further_charges_may_be_stable": true, "transition_levels": [{"charges": "+1/0", "above_valence_band_eV": 1.19, "below_conduction_band_eV": 0.0, "kind": "shallow donor"}], "formation_energy_with_fermi_level_at_valence_band_top_eV": {"+1": -0.77, "0": 0.42}, "formation_energy_with_fermi_level_in_mid_gap_eV": -0.17, "growth_for_these_energies": {"favours_the_defect": "most", "chemical_potentials_from_elements_at_0_K_eV": {"Nb": -1.02, "Hf": -2.12}, "in_equilibrium_with": ["solid SrHf₂N₃ from our own calculations", "solid Sr₂NbN₃ from the Materials Project"]}}, "structure": {"cell": {"a": 3.341, "c": 17.712}, "sites": [["Sr", "3a", 0, 0, 0], ["Hf", "3b", 0, 0, 0.5], ["N", "6c", 0, 0, 0.2328]], "relaxed_in": "r²SCAN", "starting_structure": "a calculated one from the Materials Project"}, "ground_state": {"method": "r²SCAN", "program": "our DFT code", "energy_above_hull_meV_per_atom": 17, "magnetic_order": "none"}, "notes_on_the_results": {"notes": ["Aligned by the mean electrostatic potential, HSE06's valence-band top lies 0.45 eV below r²SCAN's, and its conduction-band bottom 0.09 eV above r²SCAN's, whose gap is 0.65 eV with the supercell's settings. These values leave out spin–orbit coupling, which narrows the ground state's gap by 0.04 eV. Unless it is said below, a deep level stays put while those edges move, so its depth changes by that edge's shift.", "The formation energies and levels are from single points in our DFT code with r²SCAN, at the same k-point, on the structures that VASP relaxed: the perfect cell's and the defect's at charges of +1 and 0. The elements' energies are our DFT code's too, as the chemical potentials are. The structures, the spins, the orbitals that decide which states count and the band masses are VASP's. So are r²SCAN's own gap and band edges above.", "The level (+1/0) is shallow: no deeper state of its electron was found by a search that began in PBEsol, and a hydrogen-like model with a calculated band mass of 0.29 free-electron masses binds it by under 0.01 eV.", "At a charge of +1, it has 6 N at 2.18 to 2.21 Å, where Hf had 6 N at 2.26 Å.", "Where Nb has a partly filled d or f shell, its levels are less sure, since r²SCAN misplaces such a shell. At a charge of −1 the extra electrons spread widely from each of the search's usual starting structures that settled in PBEsol, whose conduction band lies too low. So three distorted starting structures were relaxed again at a k-point where that band lies 1.23 eV higher. None gave a settled structure with those electrons localised in the gap. A DX centre isn't ruled out.", "N₂ is taken as no richer than at 1000 K and 1 bar, and all else is at 0 K. With the Fermi level less than 0.77 eV above the valence-band top its energy is below zero, so it would form until it had pushed the Fermi level back.", "The remaining notes are on the crystal's structure and ground state.", "The crystal lies 17 meV per atom above another structure of this formula, one from the Materials Project in space group P4/nmm.", "At its size, the gap in r²SCAN is typically 20 to 40% too narrow, by our tests, and can be under half the real one."]}, "run_times": {"this_property": ["Our DFT code, r²SCAN single point, 4 runs: from 7 s (4 atoms, 196 k-points) to 56 s (64 atoms, 1 k-point, spin-polarised) on 4 vCPUs (Intel Xeon), summing to 2.0 min.", "Our DFT code, HSE06 single point (4 atoms, 256 k-points): 21 s on 16 vCPUs (AMD EPYC).", "Our DFT code, r²SCAN single point with band energies (4 atoms, 432 k-points, bands at 4 k-points): 10 s on 4 vCPUs (Intel Xeon).", "Our DFT code, r²SCAN DFPT Γ-point phonons, permittivity and Born charges with their ground state (4 atoms, 400 k-points, 1,350-point k-mesh for the density and further k-points of its own for the field's response): 3.5 min on 4 vCPUs (AMD EPYC).", "pydefect, finite-size charge corrections, 8 runs: 2 to 3 s each on 4 vCPUs, summing to 17 s.", "Its runs, timed or not, include those on the perfect crystal, and any on an element, but not those behind its hull of competing phases."]}}